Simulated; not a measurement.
{"formula": "K4Pa3NpN8", "space_group": "R-3m", "property": "orbital make-up of the electronic states", "method": {"name": "r²SCAN, with Löwdin's projections of the states", "program": "our DFT code", "known_error": "In our tests on 61 crystals, our DFT code and VASP agreed within 0.05 eV on a centre and 1 point on a share nine times in ten, but another choice of orbitals often changes a share by 10 to 60% of itself, and typically moves a centre by 0.1 eV, or by 0.3 for an early metal's d and 0.7 for a metal's p."}, "notes": ["Our DFT code projects the states on free atoms' orbitals, made orthogonal by Löwdin's method, and our own script averages over energy, so counts and shares are approximate.", "A shell's centre is the mean energy of the middle 80% of its filled states, over all its element's atoms, and its marks are the means around their 10% and 90% points. Its count includes its share of the bonds, so a formally empty shell has one too.", "What a shell has below the lowest energy that is counted, as in the 2s bands of N, O and F, is left out, so its count can be short.", "Energies are from the valence-band top, and states are counted down to −12 eV, or −17 for K 3p. A shell may have gaps between its marks, so its centre is a mean and needn't be a level. Weight in a distant band can pull a mark far out, and the centre too.", "In reality the 5f states of Pa and Np are much changed by spin–orbit coupling and by correlation, which are left out, so their figures are only a rough guide.", "The shares of the highest filled and the lowest empty state are means over any states that are degenerate with them. Those within 0.3 eV can differ, since a flatter band nearby can outweigh that state.", "The rest of the states lies in shells that aren't named, such as most elements' outer s, or in no orbital, as between the atoms. Most metals' empty p shells aren't projected on, so their neighbours' counts and shares take in part of that weight.", "The d shells of Pa and Np are wide enough to take in part of the neighbours' states, so their weight in the filled states can be too high.", "The remaining notes are on the crystal's structure and ground state.", "Few compounds of Pa have been made, so a missing competing phase is likelier than usual.", "A partly filled 5f shell has several states in r²SCAN, and a calculation can end in one that is up to 0.1 eV per atom above the lowest, with another gap and another ranking of the magnetic orders.", "The ground state's moments on neptunium are the spins alone, without the orbital moments that spin–orbit coupling brings. The real moments on neptunium, and their order, may be quite different, or they may vanish.", "r²SCAN puts the filled 5f levels of neptunium too high and the empty ones too low, so the real gap may be much wider than r²SCAN's.", "With spin–orbit coupling a gap in r²SCAN is usually too narrow, so it needn't be nearer the real one than the gap without.", "r²SCAN can choose the wrong magnetic order, or give one to a crystal that really has none."], "caution": "The crystal's structure or ground state is in some doubt; see the notes after the results.", "values": {"filled_shells": {"K 3p": {"electrons_per_atom": 6.0, "centre_eV": -14.81, "lower_mark_eV": -15.2, "upper_mark_eV": -14.5}, "Pa 6d": {"electrons_per_atom": 1.9, "centre_eV": -3.08, "lower_mark_eV": -4.9, "upper_mark_eV": -1.7}, "Pa 5f": {"electrons_per_atom": 1.6, "centre_eV": -1.89, "lower_mark_eV": -4.0, "upper_mark_eV": -1.1}, "Np 6d": {"electrons_per_atom": 1.8, "centre_eV": -3.03, "lower_mark_eV": -5.0, "upper_mark_eV": -1.7}, "Np 5f": {"electrons_per_atom": 3.7, "centre_eV": -1.2, "lower_mark_eV": -2.7, "upper_mark_eV": -0.1}, "N 2p": {"electrons_per_atom": 3.9, "centre_eV": -2.4, "lower_mark_eV": -3.8, "upper_mark_eV": -1.3}}, "shares_within_0.3_eV_of_the_valence_band_top_percent": {"Np 5f": 75, "N 2p": 15, "Pa 5f": 5, "Pa 6d": 3, "the rest": 3}, "shares_within_0.3_eV_of_the_conduction_band_bottom_percent": {"Np 5f": 65, "Pa 5f": 16, "N 2p": 8, "Pa 6d": 6, "the rest": 4}, "shares_of_the_highest_filled_state_percent": {"Np 5f": 64, "N 2p": 22, "Pa 5f": 11, "the rest": 3}, "shares_of_the_lowest_empty_state_percent": {"Np 5f": 74, "Pa 6d": 12, "N 2p": 6, "Pa 5f": 3, "the rest": 5}, "other_spins_edge_below_the_valence_band_top_eV": 0.8, "other_spins_edge_above_the_conduction_band_bottom_eV": 0.37, "top_and_bottom_have_opposite_spins": false}, "structure": {"cell": {"a": 7.167, "c": 19.125}, "sites": [["K", "3a", 0, 0, 0], ["K", "9e", 0.5, 0, 0], ["Pa", "9d", 0.5, 0, 0.5], ["Np", "3b", 0, 0, 0.5], ["N", "6c", 0, 0, 0.2205], ["N", "18h", 0.1653, 0.8347, 0.5535]], "relaxed_in": "r²SCAN", "starting_structure": "a calculated one from the Alexandria database"}, "ground_state": {"method": "r²SCAN", "program": "our DFT code", "energy_above_hull_meV_per_atom": 21, "magnetic_order": "ferromagnetic", "kind_of_order_is_decided_in_this_method": false}, "notes_on_the_results": {"notes": ["The highest energy at which K 3p holds most of the states is −14.55 eV, and the next band begins 0.20 eV above that.", "The remaining notes are on the crystal's structure and ground state.", "The magnetic order is undecided, since an order that lay near or below parallel spins in rougher runs has no final run on this structure.", "A distortion to a lower symmetry strains the crystal by up to 0.9% and shifts atoms by up to 0.08 Å, which is averaged out in the structure that is given."]}, "run_times": {"this_property": ["Our DFT code, r²SCAN single point with density of states (32 atoms, 48 k-points, 384-point k-mesh for the density of states, spin-polarised): 10 min on 16 vCPUs (Intel Xeon)."]}}